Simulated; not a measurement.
{"material": "amorphous Ti₅₈Hf₄₂ oxide", "family": "amorphous high-κ oxides", "design": {"base": "Hf", "second": "Ti", "second_percent": 58, "third": null, "third_percent": 0, "fourth": null, "fourth_percent": 0, "nitrogen": 0}, "nominal_atomic_percent": {"Hf": 14.0, "O": 66.67, "Ti": 19.33}, "method": "One cell of this glass, which learned potentials quenched from the melt and DFT then relaxed. One cell's values scatter about the glass's. Springs kept the hot anions from pairing. So fast a quench leaves more disorder than a real glass has, and the composition may really crystallise or unmix. VASP then calculated the cells in r²SCAN+rVV10 at one k-point, without spin. A cell counts as relaxed if no force is over 0.15 eV/Å. A learned potential proposes how the ions follow a strain or a field, and directions in which it slides are pinned. That can leave one cell's modulus a fifth too high. The moduli are Voigt's averages, an upper bound. Neighbours are counted within 1.32 times the cation's usual distance to its three nearest anions, and their means are over the cations. The mean bond length averages each kind of bond's median. The formation energy is from the elements' crystals and molecules, whose runs had their own cutoff and k-meshes, with no correction. The electrons' responses are plain r²SCAN's. The spectrum is of independent electrons on a finer mesh, with the empty bands raised by HSE06's shift. Tauc's line is fitted where α is 30,000 to 200,000 per cm, and no gap is given where it ends well below the cells' lowest transitions. The index is at 633 nm, from ε∞ in a finite field, with that spectrum's dispersion.", "check_against_measurements": {"summary": "Against measurements on dense films and bulk glasses of oxides and oxynitrides, this method's mean error, and its root-mean-square error in a change, were: density 1% low and 5% (45 cases); Young's modulus 18% low and 21% (29 cases); index 1% high and 3% (34 cases); dielectric constant κ 3% low and 37% (76 cases); Tauc gap 13% low and 23% (31 cases, and 1 with no value). Over amorphous materials of all sorts, they were 1% high and 2% for 50 bond lengths, and 1% high and 13% for 53 coordination numbers. No formation energy or thermal conductivity was compared.", "properties": {"density": {"bar": "met", "least_change_taken_as_resolved": "12%"}, "Young's modulus": {"bar": "missed, with an error in a change of 21% (23% among films), against a bar of 11% and 64% for predicting no change", "least_change_taken_as_resolved": "26%"}, "refractive index": {"bar": "missed, with an error in a change of 4.1% among films, against a bar of 3.5% and 19% for predicting no change", "least_change_taken_as_resolved": "7%"}, "dielectric constant κ": {"bar": "missed, with an error in a change of 37% (45% among films), against a bar of 15% and 90% for predicting no change", "least_change_taken_as_resolved": "57%"}, "Tauc gap": {"bar": "missed, with an error in a change of 23%, against a bar of 9% and 39% for predicting no change", "least_change_taken_as_resolved": "26%"}, "mean bond length": {"bar": "missed, with an error in a change of 2.7% among films, against a bar of 2% and 22% for predicting no change", "least_change_taken_as_resolved": "4%"}, "mean coordination number": {"bar": "missed, with an error in a change of 13% (15% among films), against a bar of 10% and 69% for predicting no change", "least_change_taken_as_resolved": "17%"}}}, "atoms_in_the_cell": {"Hf": 14, "O": 66, "Ti": 19}, "density_g_per_cm3": 6.349, "youngs_modulus_gpa": 150.119, "mean_coordination": 6.061, "mean_bond_length_angstrom": 2.024, "formation_energy_ev_per_atom": -3.494, "bulk_modulus_gpa": 121.802, "shear_modulus_gpa": 57.98, "failures": [], "structure_from_the_learned_potential": {"cubic_cell_side_angstrom": 10.555, "positions_angstrom": {"Hf": [[3.31, 4.203, 1.082], [1.135, 1.708, 2.895], [8.061, 9.822, 10.508], [1.734, 3.754, 8.75], [5.333, 10.306, 1.649], [8.491, 9.639, 7.004], [8.883, 6.706, 3.986], [0.655, 6.154, 1.13], [3.291, 7.129, 2.804], [7.81, 2.634, 5.086], [6.925, 5.986, 7.177], [3.449, 0.968, 9.165], [5.103, 7.301, 10.154], [6.266, 3.634, 9.779]], "O": [[1.636, 1.131, 5.052], [7.652, 3.384, 0.941], [8.444, 0.528, 5.461], [8.765, 9.664, 1.845], [9.745, 2.701, 5.9], [5.194, 3.476, 0.923], [1.982, 5.444, 2.503], [5.285, 7.284, 3.509], [1.047, 3.535, 4.233], [6.465, 1.937, 6.361], [0.047, 9.43, 5.887], [1.647, 10.333, 9.682], [2.185, 7.875, 4.328], [7.788, 1.631, 3.254], [7.35, 5.973, 2.649], [10.143, 0.623, 3.726], [5.336, 5.327, 5.791], [0.592, 7.122, 9.88], [9.551, 4.949, 0.445], [0.027, 6.483, 5.106], [8.68, 5.548, 8.47], [3.751, 2.834, 4.954], [8.49, 7.562, 10.433], [4.531, 8.711, 5.36], [1.768, 1.644, 7.96], [1.612, 0.088, 1.914], [9.898, 0.685, 7.472], [6.474, 3.693, 3.783], [0.352, 4.448, 7.26], [0.44, 7.314, 7.514], [6.83, 0.741, 0.77], [5.341, 1.947, 8.954], [4.809, 9.946, 8.626], [2.644, 5.255, 5.568], [6.564, 5.759, 10.408], [6.199, 8.768, 0.355], [5.079, 1.443, 2.674], [9.459, 0.916, 10.417], [10.45, 2.649, 1.68], [7.46, 0.04, 8.529], [6.417, 9.805, 3.387], [2.67, 8.317, 7.108], [1.689, 7.865, 1.554], [6.453, 9.538, 6.477], [9.56, 9.276, 8.942], [8.045, 2.979, 9.058], [4.044, 0.619, 6.834], [3.31, 3.358, 7.388], [3.898, 8.844, 1.903], [8.379, 8.681, 4.494], [2.735, 2.895, 2.47], [4.047, 6.175, 0.875], [9.05, 4.634, 4.372], [8.205, 7.67, 7.401], [9.626, 6.83, 2.167], [10.508, 2.854, 9.272], [1.663, 4.769, 10.524], [7.115, 6.695, 5.176], [3.804, 0.238, 0.408], [3.214, 8.106, 9.788], [5.545, 4.754, 8.24], [2.791, 5.681, 8.31], [5.347, 7.307, 7.991], [4.253, 5.088, 3.211], [7.818, 4.227, 6.576], [3.019, 2.786, 10.051]], "Ti": [[10.407, 0.811, 5.595], [9.319, 2.855, 0.329], [6.203, 8.545, 4.672], [9.551, 7.379, 8.815], [2.372, 9.472, 0.831], [2.018, 7.325, 8.628], [8.119, 6.01, 0.908], [9.127, 3.876, 7.873], [2.924, 1.824, 6.215], [0.034, 4.519, 5.339], [2.866, 4.135, 4.081], [0.165, 0.758, 9.059], [6.008, 0.781, 7.639], [8.411, 10.328, 3.435], [1.158, 7.97, 5.78], [3.937, 4.986, 6.933], [6.406, 2.512, 2.264], [5.943, 5.541, 3.942], [4.545, 8.829, 7.171]]}}, "structure_relaxed_by_dft": {"cubic_cell_side_angstrom": 10.53, "positions_angstrom": {"Hf": [[3.311, 4.189, 1.086], [1.134, 1.69, 2.892], [8.059, 9.801, 10.477], [1.732, 3.743, 8.735], [5.325, 10.292, 1.655], [8.468, 9.623, 6.992], [8.862, 6.673, 3.961], [0.669, 6.14, 1.121], [3.297, 7.107, 2.804], [7.793, 2.644, 5.065], [6.906, 5.997, 7.161], [3.437, 0.967, 9.148], [5.098, 7.323, 10.152], [6.245, 3.628, 9.746]], "O": [[1.634, 1.124, 5.036], [7.644, 3.543, 0.952], [8.427, 0.525, 5.443], [8.759, 9.653, 1.827], [9.724, 2.704, 5.903], [5.188, 3.455, 0.912], [1.98, 5.427, 2.509], [5.285, 7.267, 3.511], [1.032, 3.51, 4.218], [6.452, 1.943, 6.339], [0.024, 9.414, 5.903], [1.641, 10.31, 9.674], [2.181, 7.861, 4.33], [7.797, 1.641, 3.239], [7.313, 5.947, 2.624], [10.121, 0.625, 3.736], [5.289, 5.375, 5.777], [0.583, 7.132, 9.86], [9.584, 4.914, 0.387], [0.015, 6.481, 5.088], [8.651, 5.533, 8.44], [3.756, 2.829, 4.943], [8.455, 7.507, 10.405], [4.512, 8.674, 5.347], [1.763, 1.624, 7.926], [1.605, 0.069, 1.911], [9.837, 0.707, 7.465], [6.47, 3.684, 3.773], [0.349, 4.44, 7.263], [0.428, 7.278, 7.494], [6.822, 0.835, 0.811], [5.319, 1.946, 8.926], [4.789, 9.924, 8.616], [2.595, 5.217, 5.556], [6.53, 5.756, 10.32], [6.21, 8.81, 0.35], [5.061, 1.453, 2.694], [9.417, 0.925, 10.38], [10.399, 2.622, 1.692], [7.423, 0.038, 8.522], [6.407, 9.795, 3.388], [2.64, 8.312, 7.093], [1.711, 7.836, 1.556], [6.442, 9.515, 6.447], [9.527, 9.258, 8.928], [8.031, 2.97, 9.052], [4.057, 0.586, 6.792], [3.3, 3.324, 7.374], [3.92, 8.805, 1.878], [8.362, 8.649, 4.459], [2.721, 2.879, 2.46], [4.058, 6.163, 0.877], [9.037, 4.616, 4.361], [8.17, 7.662, 7.393], [9.592, 6.753, 2.138], [10.505, 2.826, 9.272], [1.684, 4.776, 10.493], [7.121, 6.657, 5.164], [3.804, 0.247, 0.413], [3.206, 8.088, 9.759], [5.506, 4.708, 8.188], [2.776, 5.659, 8.283], [5.349, 7.298, 7.996], [4.243, 5.065, 3.197], [7.782, 4.222, 6.562], [3.018, 2.779, 10.027]], "Ti": [[10.386, 0.815, 5.605], [9.294, 2.875, 0.329], [6.202, 8.521, 4.663], [9.495, 7.346, 8.821], [2.379, 9.442, 0.819], [1.998, 7.303, 8.606], [8.083, 5.882, 0.907], [9.095, 3.854, 7.834], [2.936, 1.805, 6.187], [0.055, 4.521, 5.336], [2.846, 4.13, 4.074], [0.159, 0.762, 9.042], [5.988, 0.784, 7.615], [8.398, 10.306, 3.426], [1.148, 7.955, 5.778], [3.943, 4.953, 6.943], [6.403, 2.466, 2.219], [5.927, 5.498, 3.94], [4.523, 8.816, 7.147]]}}, "run_times": ["melt and quench on the learned potential PET-MAD-S 1.6 (with VASP's single points, to correct its pressure), 6 runs (99 to 102 atoms): 6,326 to 8,088 s each on 4 vCPUs (AMD EPYC).", "r²SCAN+rVV10 relaxation in VASP, 6 runs (99 to 102 atoms): 527 to 1,460 s each on 16 vCPUs (AMD EPYC, Intel Xeon).", "r²SCAN response to a field in VASP, 4 runs (99 to 102 atoms): 1,415 to 2,150 s each on 16 vCPUs (AMD EPYC).", "r²SCAN+rVV10 force constants in VASP, 4 runs (99 to 102 atoms): 629 to 1,115 s each on 16 vCPUs (AMD EPYC, Intel Xeon).", "r²SCAN+rVV10 elastic constants in VASP, 6 runs (99 to 102 atoms): 1,219 to 3,028 s each on 16 vCPUs (AMD EPYC, Intel Xeon).", "HSE06 levels in VASP, 4 runs (99 to 102 atoms): 237 to 341 s each on 16 vCPUs (AMD EPYC).", "r²SCAN optical spectrum in VASP, 4 runs (99 to 102 atoms): 569 to 958 s each on 16 vCPUs (AMD EPYC, Intel Xeon)."]}